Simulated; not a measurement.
{"formula": "BaF2", "space_group": "Fm-3m", "property": "Seebeck coefficient against doping and temperature", "of": {"carriers": "holes"}, "method": {"name": "Boltzmann equation at a constant relaxation time, on HSE06's bands with spin–orbit coupling, as our own script fitted them to its levels and r²SCAN's", "program": "The DFT code and BoltzTraP2 26.3.1"}, "notes": ["BoltzTraP2 interpolated the bands from 55 k-points that symmetry leaves distinct, and misses further points near the edges by about 3 meV.", "Each mass is that of one parabolic band with as many holes and the same conductivity or Seebeck coefficient.", "While one sign of carrier conducts, the coefficient depends on how the relaxation time changes with energy, and not on its length. The second set of values has scattering in proportion to the density of states, which in doped crystals missed measurements by more, nearly always falling short, and sometimes had the wrong sign.", "Doping only moves the Fermi level in the static crystal's bands, which is crude at 10²¹ per cm³. Phonon drag and polarons are left out, and whether the crystal can be so doped or so heated isn't calculated.", "The remaining notes are on the crystal's structure and ground state.", "The gap of a halide in r²SCAN is typically 25 to 35% too narrow, by our tests."], "caution": "Some of these results are doubtful; see the notes after them.", "structure": {"cell": {"a": 6.194}, "sites": [["Ba", "4a", 0, 0, 0], ["F", "8c", 0.25, 0.25, 0.25]], "relaxed_in": "r²SCAN", "starting_structure": "a measured one from the Crystallography Open Database"}, "values": {"net_doping_per_cm3": [1e+18, 1e+19, 1e+20, 1e+21], "seebeck_coefficient_microvolt_per_K": {"300 K": [884, 685, 487, 288], "600 K": [928, 730, 532, 333], "900 K": [958, 760, 562, 363]}, "seebeck_coefficient_with_scattering_by_density_of_states_microvolt_per_K": {"300 K": [874, 675, 477, 282], "600 K": [942, 744, 546, 348], "900 K": [974, 777, 578, 380]}, "conductivity_over_relaxation_time_1e18_per_ohm_m_s": {"300 K": [0.004, 0.04, 0.4, 3.9], "600 K": [0.0028, 0.028, 0.28, 2.8], "900 K": [0.0023, 0.023, 0.23, 2.2]}, "fermi_level_below_the_valence_band_top_eV": {"300 K": [-0.22, -0.16, -0.1, -0.04], "600 K": [-0.48, -0.36, -0.24, -0.12], "900 K": [-0.75, -0.57, -0.39, -0.21]}, "conductivity_mass_in_electron_masses": {"300 K": [7.0, 7.0, 7.0, 7.2], "600 K": [10, 10, 10, 10], "900 K": [12, 12, 12, 13]}, "seebeck_mass_in_electron_masses": {"300 K": [21, 21, 20, 20], "600 K": [14, 15, 15, 14], "900 K": [12, 12, 12, 12]}, "highest_power_factor_over_relaxation_time_1e10_W_per_m_K2_s": {"300 K": 33, "600 K": 31, "900 K": 30}, "doping_at_that_power_factor_per_cm3": {"300 K": 1e+21, "600 K": 1e+21, "900 K": 1e+21}, "seebeck_coefficient_at_that_power_factor_microvolt_per_K": {"300 K": 288, "600 K": 333, "900 K": 363}, "gap_of_these_bands_eV": 8.75}, "ground_state": {"method": "r²SCAN", "program": "dft", "energy_above_hull_meV_per_atom": 0, "magnetic_order": "none"}, "notes_on_the_results": {"notes": ["The holes are so heavy that they may hop rather than move in bands, which the calculation assumes.", "The bands are r²SCAN's, corrected by a fit to HSE06's own levels at 58 k-points. Near the edges the fit misses a point that is left out of it by about 1 meV, on average.", "The bands have a gap of 8.75 eV, against a gap of 7.40 eV in r²SCAN with spin–orbit coupling.", "Within 0.3 eV of their top, the valence bands have maxima at a point near k = (0.47, 0.47, 0) (12 valleys), at Γ (one valley, 0.08 eV lower) and at Γ (one valley, 0.23 eV lower). Here k is in the reciprocal axes of the conventional cell. Valleys with a barrier of under 15 meV between them count as one.", "The highest power factor is sought among the dopings of 10¹⁷ to 10²¹ per cm³ that give the coefficient the carriers' own sign, and leave the Fermi level within 0.5 eV of the gap. At 300, 600 and 900 K it is still rising at one of those limits."], "on_the_method": {"known_error": "In our only tests with gaps over 1 eV in r²SCAN, on three oxides and TiCoSb, whose gaps reach 2.2 eV, it fell short of all 14 measured coefficients, typically by a third."}}, "run_times": {"this_property": ["r²SCAN+SOC single point with band energies, 4 runs (3 atoms, 6×6×6 k-mesh): from 6 s (bands at 10 k-points) to 11 s (bands at 50 k-points) on 4 vCPUs (AMD EPYC), summing to 30 s.", "Gaussian-process model of a hybrid's correction to the bands, 3 runs: 1 to 2 s each on 4 vCPUs (AMD EPYC), summing to 5 s.", "HSE06+SOC single point with band energies, 2 runs (3 atoms, 5×5×5 k-mesh, light settings): 20 s (bands at 28 k-points) and 27 s (bands at 20 k-points) on 16 vCPUs (AMD EPYC).", "BoltzTraP2, band interpolation and Boltzmann transport (3 atoms, 7 bands, 55 irreducible k-points): 13 s on 4 vCPUs (AMD EPYC).", "BoltzTraP2, band interpolation and search for valleys (3 atoms, 7 bands, 55 irreducible k-points): 3 s on 4 vCPUs (AMD EPYC).", "Together these used 16 vCPU-minutes."]}}